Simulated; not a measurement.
{"formula": "Nd(HSeO3)(SeO3)·2H2O", "space_group": "P2_12_12_1", "property": "orbital make-up of the electronic states", "method": {"name": "r²SCAN+rVV10, with Löwdin's projections of the states", "program": "our DFT code", "known_error": "In our tests on 61 crystals, our DFT code and VASP agreed within 0.05 eV on a centre and 1 point on a share nine times in ten, but another choice of orbitals often changes a share by 10 to 60% of itself, and typically moves a centre by 0.1 eV, or by 0.3 for an early metal's d and 0.7 for a metal's p."}, "notes": ["Our DFT code projects the states on free atoms' orbitals, made orthogonal by Löwdin's method, and our own script averages over energy, so counts and shares are approximate.", "A shell's centre is the mean energy of the middle 80% of its filled states, over all its element's atoms, and its marks are the means around their 10% and 90% points. Its count includes its share of the bonds, so a formally empty shell has one too.", "What a shell has below the lowest energy that is counted, as in the 2s bands of N, O and F, is left out, so its count can be short.", "Energies are from the valence-band top, and states are counted down to −12 eV. A shell may have gaps between its marks, so its centre is a mean and needn't be a level. Weight in a distant band can pull a mark far out, and the centre too.", "The shares of the highest filled and the lowest empty state are means over any states that are degenerate with them. Those within 0.3 eV can differ, since a flatter band nearby can outweigh that state.", "The rest of the states lies in shells that aren't named, such as most elements' outer s, or in no orbital, as between the atoms. Most metals' empty p shells aren't projected on, so their neighbours' counts and shares take in part of that weight.", "The d shell of Nd is wide enough to take in part of the neighbours' states, so its weight in the filled states can be too high.", "These states are calculated without spin–orbit coupling, which would split Se 4p.", "The remaining notes are on the crystal's structure and ground state.", "Nd is calculated as trivalent, with its 4f electrons held in the core, so their moment and levels are left out. Its PAW file is pslibrary's, regenerated with an added f projector that was set by agreement with VASP.", "The gap in r²SCAN+rVV10 is usually too narrow, but the 4f levels that are left out, above all Pr's and Tb's, can really lie inside a wide gap, and make the real one narrower still."], "values": {"filled_shells": {"Nd 5d": {"electrons_per_atom": 1.1, "centre_eV": -2.99, "lower_mark_eV": -6.2, "upper_mark_eV": -1.0}, "H 1s": {"electrons_per_atom": 0.4, "centre_eV": -6.27, "lower_mark_eV": -7.5, "upper_mark_eV": -3.3}, "Se 4p": {"electrons_per_atom": 2.1, "centre_eV": -4.41, "lower_mark_eV": -6.4, "upper_mark_eV": -0.9}, "O 2p": {"electrons_per_atom": 4.9, "centre_eV": -2.48, "lower_mark_eV": -6.2, "upper_mark_eV": -0.4}}, "shares_within_0.3_eV_of_the_valence_band_top_percent": {"O 2p": 77, "Se 4p": 11, "Nd 5d": 1, "the rest": 11}, "shares_within_0.3_eV_of_the_conduction_band_bottom_percent": {"Se 4p": 50, "O 2p": 21, "Nd 5d": 10, "H 1s": 2, "the rest": 17}, "shares_of_the_highest_filled_state_percent": {"O 2p": 74, "Se 4p": 13, "the rest": 13}, "shares_of_the_lowest_empty_state_percent": {"Se 4p": 47, "O 2p": 19, "Nd 5d": 16, "H 1s": 1, "the rest": 17}}, "structure": {"cell": {"a": 6.742, "b": 7.067, "c": 16.035}, "sites": [["Nd", "4a", 0.1254, 0.1166, 0.2139], ["H", "4a", 0.0181, 0.4261, 0.092], ["H", "4a", 0.0537, 0.2501, 0.8915], ["H", "4a", 0.0948, 0.2608, 0.0315], ["H", "4a", 0.1765, 0.0742, 0.9159], ["H", "4a", 0.2017, 0.1716, 0.5496], ["Se", "4a", 0.1367, 0.3182, 0.4265], ["Se", "4a", 0.1558, 0.38, 0.7264], ["O", "4a", 0.0235, 0.8892, 0.7004], ["O", "4a", 0.0744, 0.2095, 0.5223], ["O", "4a", 0.0816, 0.1649, 0.9379], ["O", "4a", 0.0914, 0.9024, 0.0946], ["O", "4a", 0.0988, 0.3117, 0.0893], ["O", "4a", 0.1475, 0.1195, 0.3671], ["O", "4a", 0.1895, 0.4407, 0.2581], ["O", "4a", 0.1948, 0.7949, 0.2644]], "relaxed_in": "r²SCAN+rVV10", "starting_structure": "a calculated one from the Materials Project"}, "ground_state": {"method": "r²SCAN+rVV10", "program": "our DFT code", "energy_above_hull_meV_per_atom": 0, "magnetic_order_without_4f_moments": "none"}, "run_times": {"this_property": ["Our DFT code, r²SCAN+rVV10 single point with density of states (64 atoms, 48 k-points, 288-point k-mesh for the density of states): 6.3 min on 16 vCPUs (AMD EPYC)."]}}